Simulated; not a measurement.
{"formula": "MgWF6", "space_group": "R-3", "property": "shifts of the vibrations at Γ with pressure", "method": {"name": "harmonic modes at Γ, from force constants by displacements in r²SCAN+U, in cells with 2% less and more volume, with the shape and atoms relaxed, in the same magnetic order", "program": "The DFT code, with our own scripts for the modes and their slopes", "known_error": "We haven't tested a magnet's slopes against measurement, but in 14 insulators without moments, half of 62 measured slopes, all under 10 cm⁻¹ per GPa, were met within 0.4."}, "notes": ["A Grüneisen parameter is −d ln ν/d ln V, and a slope is that times the frequency over the bulk modulus, both at zero pressure and 0 K.", "In our tests, two codes' Grüneisen parameters differed by up to 0.15 for lines above 170 cm⁻¹, and mostly by up to 0.4 for those from 90 to 150, and none under 90 was compared. For a line near 90 cm⁻¹ that pressure softens fast, they were −5.9 and −4.4.", "Polar modes are taken at their transverse frequencies.", "The values leave out spin–orbit coupling.", "The remaining notes are on the crystal's structure and ground state.", "The gap in r²SCAN+U may be too narrow, but a U on Mo or W can also open a gap in a crystal that is really a metal.", "The magnetic orders were compared without spin–orbit coupling, which is strong on W, and can change which is lowest.", "r²SCAN+U can choose the wrong magnetic order, or give one to a crystal that really has none."], "caution": "The crystal's structure or ground state is in some doubt; see the notes after the results.", "values": {"highest_mode_slope_cm-1_per_GPa": -2.9, "highest_mode_gruneisen_parameter": -0.08, "least_gruneisen_parameter_of_modes_from_50_cm-1": -0.4, "modes": [{"frequency_cm-1": 103, "symmetry": "Eg", "allowed_in": "Raman", "gruneisen_parameter": 3.8, "slope_cm-1_per_GPa": 22.9, "kinetic_energy_and_motion": "F 100%"}, {"frequency_cm-1": 153, "symmetry": "Eu", "allowed_in": "infrared", "gruneisen_parameter": -0.4, "slope_cm-1_per_GPa": -3.4, "kinetic_energy_and_motion": "F 93%"}, {"frequency_cm-1": 189, "symmetry": "Ag", "allowed_in": "Raman", "gruneisen_parameter": 3.24, "slope_cm-1_per_GPa": 35.8, "kinetic_energy_and_motion": "F 100%"}, {"frequency_cm-1": 203, "symmetry": "Eg", "allowed_in": "Raman", "gruneisen_parameter": 1.44, "slope_cm-1_per_GPa": 17.1, "kinetic_energy_and_motion": "F 100%"}, {"frequency_cm-1": 206, "symmetry": "Au", "allowed_in": "infrared", "gruneisen_parameter": 0.22, "slope_cm-1_per_GPa": 2.7, "kinetic_energy_and_motion": "F 80%, W 19%"}, {"frequency_cm-1": 233, "symmetry": "Eu", "allowed_in": "infrared", "gruneisen_parameter": 0.12, "slope_cm-1_per_GPa": 1.6, "kinetic_energy_and_motion": "F 63%, Mg 18%, W 18%"}, {"frequency_cm-1": 235, "symmetry": "Au", "allowed_in": "infrared", "gruneisen_parameter": 0.53, "slope_cm-1_per_GPa": 7.3, "kinetic_energy_and_motion": "F 83%"}, {"frequency_cm-1": 255, "symmetry": "Ag", "allowed_in": "Raman", "gruneisen_parameter": 0.51, "slope_cm-1_per_GPa": 7.6, "kinetic_energy_and_motion": "F 100%"}, {"frequency_cm-1": 373, "symmetry": "Eu", "allowed_in": "infrared", "gruneisen_parameter": 0.56, "slope_cm-1_per_GPa": 12.3, "kinetic_energy_and_motion": "Mg 71%, F 20%; stretches Mg–F"}, {"frequency_cm-1": 385, "symmetry": "Au", "allowed_in": "infrared", "gruneisen_parameter": 0.87, "slope_cm-1_per_GPa": 19.6, "kinetic_energy_and_motion": "Mg 75%, F 15%; stretches Mg–F"}, {"frequency_cm-1": 386, "symmetry": "Eg", "allowed_in": "Raman", "gruneisen_parameter": 0.8, "slope_cm-1_per_GPa": 18.0, "kinetic_energy_and_motion": "F 100%; stretches W–F"}, {"frequency_cm-1": 530, "symmetry": "Eu", "allowed_in": "infrared", "gruneisen_parameter": 0.04, "slope_cm-1_per_GPa": 1.1, "kinetic_energy_and_motion": "F 88%; stretches W–F"}, {"frequency_cm-1": 538, "symmetry": "Au", "allowed_in": "infrared", "gruneisen_parameter": 0.1, "slope_cm-1_per_GPa": 3.0, "kinetic_energy_and_motion": "F 86%; stretches W–F"}, {"frequency_cm-1": 656, "symmetry": "Ag", "allowed_in": "Raman", "gruneisen_parameter": -0.08, "slope_cm-1_per_GPa": -2.9, "kinetic_energy_and_motion": "F 100%; stretches W–F"}], "bulk_modulus_GPa": 17, "percent_change_of_axes_for_1_percent_of_volume": {"a": 0.54, "c": -0.07}}, "structure": {"cell": {"a": 5.142, "c": 14.021}, "sites": [["Mg", "3a", 0, 0, 0], ["W", "3b", 0, 0, 0.5], ["F", "18f", 0.003, 0.3874, 0.2512]], "relaxed_in": "r²SCAN+U (U = 3 eV on W)", "starting_structure": "a calculated one from the Materials Project"}, "ground_state": {"method": "r²SCAN+U", "program": "dft", "energy_above_hull_meV_per_atom": 0, "magnetic_order": "ferromagnetic", "kind_of_order_is_decided_in_this_method": false}, "notes_on_the_results": {"notes": ["A separate calculation of its harmonic spectrum, by frozen waves, found no imaginary mode at its own wavevectors.", "The remaining notes are on the crystal's structure and ground state.", "The magnetic order is undecided, since the lowest states are too close to rank with confidence."]}, "run_times": {"this_property": ["r²SCAN+U relaxation in a fixed cell, 5 runs (8 atoms, 432 k-points, spin-polarised): from 8 s (1 step) to 14 s (4 steps) on 16 vCPUs, summing to 56 s.", "r²SCAN+U finite-difference Γ-point phonons with their ground state, 3 runs (8 atoms, 162 k-points, spin-polarised): 65 s to 1.8 min each on 16 vCPUs (Intel Xeon), summing to 4.7 min.", "Together these used 90 vCPU-minutes."]}}